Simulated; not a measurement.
{"formula": "MgZn4Ga2", "space_group": "P-1", "property": "optical response and colour of a metal", "method": {"name": "r²SCAN", "program": "dft", "known_error": "In our tests on 21 metals, its reflectance near 633 nm missed the measured one by 4 percentage points in the median, but by 19 to 28 in copper, TiN and AuAl₂, and in an earlier test by 38 in VN."}, "notes": ["The spectrum is that of independent particles, without local fields or spin–orbit coupling. The free electrons' damping isn't calculated, but taken as 0.1 eV. The transitions between bands are smeared by 0.1 eV, and their lifetimes, which would smooth peaks and dips, are left out.", "A reflectance is a flat surface's at normal incidence, and the colour is that of its mirror reflection in daylight. They and ε are means over polarisations. The film is free-standing and has that mean ε, and the sunlight is AM1.5G. The sphere is far smaller than the wavelength, and a value for a range is a mean over photon energy.", "The lowest plasmon is taken as the first energy at which ε₁ rises through zero with an ε₂ under 2, or under 5 if that zero is sharp. The strongest peak of energy loss can lie far higher. Over 8 eV ε₁ often grazes zero, so the plasmon can be many eV wide, and another zero could have counted. Its energy hasn't been tested against measurement."], "structure": {"cell": {"a": 3.871, "b": 4.564, "c": 7.132, "alpha": 90.21, "beta": 90.93, "gamma": 65.82}, "sites": [["Mg", "1a", 0, 0, 0], ["Zn", "2i", 0.1415, 0.7136, 0.4378], ["Zn", "2i", 0.4264, 0.1367, 0.3129], ["Ga", "2i", 0.295, 0.4363, 0.816]], "relaxed_in": "r²SCAN", "starting_structure": "a calculated one from the Alexandria database"}, "values": {"unscreened_plasma_energy_of_free_electrons_eV": 7.05, "least_unscreened_plasma_energy_over_polarisations_eV": 5.67, "polarisation_of_plasmon_and_onset": "in the direction in which the crystal conducts best", "lowest_plasmon_eV": 13.06, "interband_onset_eV": null, "reflectance_percent": {"450 nm": 78, "550 nm": 79, "633 nm": 78, "650 nm": 78}, "permittivity_at_633_nm": {"ε1": -29, "ε2": 38}, "interband_ε2": {"0.5 eV": 72, "0.75 eV": 91, "1 eV": 69, "1.25 eV": 53, "1.5 eV": 57, "2 eV": 36, "3 eV": 15, "5 eV": 2.2}, "plasmonic_quality_−ε1/ε2_at_633_nm": 0.76, "colour_CIELAB": {"L*": 91, "a*": -1, "b*": 0, "C*": 1}, "sunlight_absorbed_by_an_opaque_piece_percent": 22, "daylight_through_a_10_nm_film_percent": 9, "width_of_hyperbolic_range_eV": 0.0, "absorption_of_a_small_sphere_in_water_um2_per_um3": {"400 to 700 nm": 6.2, "700 to 1350 nm": 2.1}, "mean_interband_ε2_from_800_to_2500_nm": 69}, "ground_state": {"method": "r²SCAN", "program": "dft", "energy_above_hull_meV_per_atom": 73, "magnetic_order": "none"}, "notes_on_the_results": {"notes": ["The free electrons' plasma energy is 7.05 eV (8.3 at 5° from a, 6.9 at 22° from c and 5.7 at 34° from b). The plasmon is given for light polarised in the direction in which the crystal conducts best. With the transitions between bands, the lowest plasmon lies at 13.06 eV, where that polarisation's ε₁ rises through zero and ε₂, with the free electrons' part, is 0.42.", "Up to 8 eV, the mean ε₂ of the transitions between bands has a local peak of 91 at 0.7 eV. For light polarised in the direction in which the crystal conducts best, the ε₂ of the transitions between bands is already over 1 at 0.3 eV, the lowest energy that is looked at, so no onset is given. A clear window, in which it stays under 1 just above the plasmon, is looked for only where the plasmon lies under 5 eV.", "At 633 nm, depending on the polarisation, the reflectance runs from 72 to 81%, a contrast of 10 points by the unrounded values.", "The absorption of a small sphere of it in water has no strong, clear peak between 0.5 and 5 eV, but rises to 57 μm² per μm³ by 5 eV. The sphere's plasmon needs ε₁ near −3.5 and a small ε₂.", "From 0.60 eV to 0.73 eV, ε₁ is negative for one polarisation and positive for another. But to count as hyperbolic it has to be larger in size than ε₂ in both, and no such range is 0.05 eV wide. Within that stretch it comes nearest at 0.68 eV, where ε is −99 + 90i at 8° from a and 9.6 + 111i at 34° from b."]}, "run_times": {"this_property": ["r²SCAN single point with independent-particle optics (7 atoms, 528 k-points, 264-point k-mesh for the optics, 79 bands, k·p interpolation between the k-points): 51 s on 16 vCPUs (AMD EPYC)."]}}